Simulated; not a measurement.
{"formula": "BaSrZn2", "space_group": "P4/mmm", "property": "relaxed structure and formation energy", "method": {"name": "r²SCAN", "program": "dft", "known_error": "On alloys and other crystals with few anions or none in our tests, it missed measured formation enthalpies by 0.05 eV per atom and volumes by 1.5% on average. Its competing phases and elements may have used any of our builds. Put on one zero, their energies agreed within 0.13 meV per atom in nine of ten, but about one magnetic run in fifty ended in another state."}, "notes": ["A learned potential took the relaxation's first steps, and DFT finished it. No distortion of lower symmetry was looked for, except any that an order of spins or orbitals brings, so the crystal may be unstable against one.", "The hull is built from a list of measured and predicted phases of these elements, in the same method. Most of those were relaxed by a learned potential and then loosely by DFT, which in a few left the potential's cell as it was.", "The states at the Fermi level are averaged over about 0.1 eV.", "The formation energy is relative to bcc Ba, fcc Sr (ferromagnetic in r²SCAN, unlike the real metal; the moments lower that metal by about 8 meV per Sr atom) and hcp Zn."], "values": {"formation_energy_eV_per_atom": -0.158, "energy_above_hull_meV_per_atom": 50, "cohesive_energy_eV_per_atom": 1.85, "band_gap_eV": 0.0, "states_at_fermi_level_per_eV_per_atom": 0.66, "unenhanced_sommerfeld_coefficient_mJ_per_K2_per_mol_of_atoms": 1.54, "density_g_per_cm3": 4.69, "volume_Å3_per_atom": 31.52, "magnetic_order": "none", "dimensions_of_bonding": 3, "is_polar": false, "nearest_neighbours_Å": {"Sr–Zn": 3.36, "Ba–Zn": 3.54}, "neighbours": {"Ba": "8 Zn at 3.54 Å, 2 Sr at 3.97 Å and 4 Ba at 3.98 Å", "Sr": "8 Zn at 3.36 Å, 2 Ba at 3.97 Å and 4 Sr at 3.98 Å", "Zn": "4 Sr at 3.36 Å and 4 Ba at 3.54 Å"}, "shortest_distances_of_other_pairs_Å": {"Zn–Zn": 3.67}, "lowest_mixture_of_other_formulas": [{"formula": "Ba2Zn", "space_group": "I4/mmm", "share_of_atoms": 0.375, "formation_energy_eV_per_atom": -0.149, "structure_is_from": "the Materials Project"}, {"formula": "SrZn2", "space_group": "Imma", "share_of_atoms": 0.375, "formation_energy_eV_per_atom": -0.246, "structure_is_from": "the Materials Project"}, {"formula": "SrZn", "space_group": "Pnma", "share_of_atoms": 0.25, "formation_energy_eV_per_atom": -0.201, "structure_is_from": "the Materials Project"}], "energy_above_that_mixture_meV_per_atom": 40}, "structure": {"cell": {"a": 3.983, "c": 7.948}, "sites": [["Ba", "1a", 0, 0, 0], ["Sr", "1b", 0, 0, 0.5], ["Zn", "2h", 0.5, 0.5, 0.2691]], "relaxed_in": "r²SCAN", "before_relaxation": {"source": "a calculated one from the Alexandria database", "space_group": "P4/mmm", "cell": {"a": 3.999, "c": 8.046}, "sites": [["Ba", "1a", 0, 0, 0], ["Sr", "1b", 0, 0, 0.5], ["Zn", "2h", 0.5, 0.5, 0.2667]]}}, "notes_on_the_results": {"notes": ["The crystal lies 50 meV per atom above another structure of this formula, one from Alexandria in space group R3m. That structure has a formation energy of −0.209 eV per atom and 37.3 Å³ per atom, and is listed with 4 atoms in its primitive cell. On its own mesh of k-points, that structure's gap is zero in r²SCAN.", "No lower state came from starting with parallel or opposed spins."]}, "run_times": {"relaxation_and_ground_state": ["The learned potential PET-MAD, first guess at the structure, which DFT may not use (4 atoms): 12 s on 4 vCPUs (AMD EPYC).", "r²SCAN single point, 12 runs: from 6 s (4 atoms, 294 k-points, light settings) to 17 s (8 atoms, 196 k-points, spin-polarised, light settings) on 4 vCPUs (Intel Xeon), summing to 2.1 min.", "r²SCAN relaxation (4 atoms, 294 k-points, 5 steps): 12 s on 4 vCPUs (Intel Xeon).", "r²SCAN relaxation (4 atoms, 1,690 k-points, 6 steps): 20 s on 16 vCPUs (Intel Xeon).", "r²SCAN single point with band energies (4 atoms, 384 k-points, bands at 178 k-points): 13 s on 4 vCPUs (Intel Xeon).", "Together these used 16 vCPU-minutes."]}}